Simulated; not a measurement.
{"formula": "NaMo6Se8", "space_group": "R-3", "property": "orbital make-up of the electronic states", "method": {"name": "r²SCAN, with Löwdin's projections of the states", "program": "our DFT code", "known_error": "In our tests on 61 crystals, our DFT code and VASP agreed within 0.05 eV on a centre and 1 point on a share nine times in ten, but another choice of orbitals often changes a share by 10 to 60% of itself, and typically moves a centre by 0.1 eV, or by 0.3 for an early metal's d and 0.7 for a metal's p."}, "notes": ["Our DFT code projects the states on free atoms' orbitals, made orthogonal by Löwdin's method, and our own script averages over energy, so counts and shares are approximate.", "A shell's centre is the mean energy of the middle 80% of its filled states, over all its element's atoms, and its marks are the means around their 10% and 90% points. Its count includes its share of the bonds, so a formally empty shell has one too.", "Energies are from the Fermi level, and states are counted down to −17 eV. A shell may have gaps between its marks, so its centre is a mean and needn't be a level. Weight in a distant band can pull a mark far out, and the centre too.", "Densities of states are of both spins, and are converged to about 5%, except beside narrow peaks and in dips. Those at the Fermi level are averaged over about 0.1 eV, so beside a steep edge they take in its tail.", "The rest of the states lies in shells that aren't named, such as most elements' outer s, or in no orbital, as between the atoms. Most metals' empty p shells aren't projected on, so their neighbours' counts and shares take in part of that weight.", "These states are calculated without spin–orbit coupling, which would split Se 4p."], "structure": {"cell": {"a": 9.705, "c": 11.82}, "sites": [["Na", "3a", 0, 0, 0], ["Mo", "18f", 0.0142, 0.1646, 0.406], ["Se", "6c", 0, 0, 0.2365], ["Se", "18f", -0.0088, 0.6262, 0.7491]], "relaxed_in": "r²SCAN", "starting_structure": "a measured one from the Crystallography Open Database"}, "values": {"filled_shells": {"Mo 4d": {"electrons_per_atom": 5.1, "centre_eV": -2.47, "lower_mark_eV": -6.0, "upper_mark_eV": -0.6}, "Se 4p": {"electrons_per_atom": 4.4, "centre_eV": -3.22, "lower_mark_eV": -5.2, "upper_mark_eV": -1.1}}, "states_at_the_fermi_level_per_eV_per_atom": 0.58, "mean_states_per_eV_per_atom_in_ranges_from_the_fermi_level": {"−1.5 to 0 eV": 0.73, "−0.3 to 0 eV": 0.33, "0 to 0.3 eV": 0.63, "0 to 1.5 eV": 0.13}, "shares_at_the_fermi_level_percent": {"Mo 4d": 61, "Se 4p": 35, "the rest": 4}, "states_at_the_fermi_level_per_eV_per_atom_of_its_element": {"Mo 4d": 0.89, "Se 4p": 0.38}}, "ground_state": {"method": "r²SCAN", "program": "our DFT code", "energy_above_hull_meV_per_atom": 20, "magnetic_order": "none"}, "notes_on_the_results": {"notes": ["Within 1.5 eV of the Fermi level the density of states, per eV and atom and averaged over about 0.1 eV, is highest (1.13) at −1.15 eV. Unaveraged, it is under 0.002, as in a gap or a very light band, from about +0.38 to +1.68 eV."]}, "run_times": {"this_property": ["Our DFT code, r²SCAN single point with density of states (15 atoms, 5×5×5 k-mesh, 10×10×10 k-mesh for the density of states): 50 s on 16 vCPUs (AMD EPYC)."]}}